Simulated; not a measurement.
{"formula": "CaAl2SiO6", "space_group": "Cc", "property": "point defect", "of": {"defect": "Li on Ca's site"}, "method": {"name": "r²SCAN supercell at one k-point, searched from several starting structures in PBEsol, corrected for its size, and set against HSE06's band edges", "program": "VASP 6.6.1, with our DFT code for the band edges and the permittivity, and pydefect 0.10.1 for the correction", "known_error": "Twenty-four acceptors' levels were 0.26 eV from measured ones on average, and mostly too deep, and localised holes were up to 0.8 eV too deep; formation energies were 0.5 eV off for Schottky and Frenkel pairs, nearly all in halides, and a like calculation of neutral oxygen vacancies was 0.8 eV off."}, "notes": ["Charges from +3 to −1 were calculated, in a supercell of 80 atoms whose images lie 9.6 Å apart. There, at one mean-value k-point, away from Γ, VASP relaxed 15 defect structures with PBEsol, and then, with r²SCAN, the best at each charge that the defect held. A relaxation stops, often at its first step in the second functional, once it is predicted to gain under 4 meV more in the first or 8 meV in the second, and that gain is counted. One that runs out of steps may have up to 50 meV left. The size correction (after Kumagai and Oba) uses a static permittivity of 8.5 to 9.5 by axis.", "The remaining notes are on the crystal's structure and ground state.", "The gap in r²SCAN is typically 20 to 30% too narrow, by our tests."], "caution": "Some of these results are doubtful; see the notes after them.", "values": {"host_band_gap_eV": 6.64, "stable_charges": [0, -1], "further_charges_may_be_stable": true, "transition_levels": [{"charges": "0/-1", "above_valence_band_eV": 2.0, "below_conduction_band_eV": 4.64, "kind": "hole localised at the defect"}], "formation_energy_with_fermi_level_at_valence_band_top_eV": {"+1": 1.71, "0": 1.45, "-1": 3.45}, "formation_energy_with_fermi_level_in_mid_gap_eV": 0.13, "growth_for_these_energies": {"favours_the_defect": "most", "chemical_potentials_from_elements_at_0_K_eV": {"Li": -3.38, "Ca": -6.36}, "in_equilibrium_with": ["the phases into which the crystal would decompose, in its place", "O₂ gas at 1000 K and 1 bar", "solid Al₂O₃ from the Materials Project", "solid Ca₃Al₂Si₃O₁₂ from the Materials Project", "solid LiAl₅O₈ from the Materials Project", "solid Al₂SiO₅ from the Materials Project"]}, "unpaired_electrons": {"0": 1, "-1": 0}, "capture_of_a_carrier": {"charge_before": 0, "captures": "electron", "zero_phonon_line_eV": 4.64, "relaxation_energy_eV": 1.44, "mean_phonon_energy_meV": 71, "huang_rhys_factor": 20.2, "classical_barrier_to_nonradiative_capture_eV": 1.77, "emission_peak_if_radiative_eV": 3.2, "emission_width_at_300_K_eV": 0.8}}, "structure": {"cell": {"a": 9.631, "b": 8.631, "c": 5.268, "beta": 105.91}, "sites": [["Ca", "4a", 0, 0.1866, 0], ["Al", "4a", 0.0081, 0.4107, 0.5208], ["Al", "4a", 0.2972, 0.402, 0.9695], ["Si", "4a", 0.2223, 0.0963, 0.5418], ["O", "4a", 0.1065, 0.4266, 0.8833], ["O", "4a", 0.1402, 0.2576, 0.4626], ["O", "4a", 0.1626, 0.0111, 0.7714], ["O", "4a", 0.3737, 0.4742, 0.7329], ["O", "4a", 0.3719, 0.2226, 0.0802], ["O", "4a", 0.3973, 0.0898, 0.634]], "relaxed_in": "r²SCAN", "starting_structure": "a calculated one from the Materials Project"}, "ground_state": {"method": "r²SCAN", "program": "our DFT code", "energy_above_hull_meV_per_atom": 56, "magnetic_order": "none"}, "notes_on_the_results": {"notes": ["Aligned by the mean electrostatic potential, HSE06's valence-band top lies 0.85 eV below r²SCAN's, and its conduction-band bottom 0.18 eV above r²SCAN's, whose gap is 5.62 eV with the supercell's settings. Unless it is said below, a deep level stays put while those edges move, so its depth changes by that edge's shift.", "At the level (0/−1) the hole is localised on a single O (one with 2 Al and 1 Li neighbours). Its energy is taken from the orbital that it empties, in the distorted cell with that orbital filled, since r²SCAN would spread it out, and moves with the valence-band top from r²SCAN to HSE06. It isn't known whether the defect can turn positive, since no starting structure put a second hole into the first one's distortion.", "At a charge of −1, it has 5 O at 2.11 to 2.60 Å, where Ca had 8 O at 2.35 to 2.69 Å (of which 3 O are now 2.81 to 3.04 Å away), and lies 0.4 Å off the site. At a charge of 0 the defect has the localised hole. 81% of its orbital is on one O. The O's 2 bonds to Al, of 1.73 to 1.83 Å, lengthen by 0.08 Å, and its bond to Li, of 2.14 Å, lengthens by 0.79 Å. The O moves 0.32 Å relative to those neighbours.", "At a charge of +1 it or the atoms near it can rearrange, but the best such structure that was found misses being stable by 0.26 eV where it comes nearest: it has 6 O at 2.03 to 2.64 Å, where Ca had 8 O at 2.35 to 2.69 Å (of which 2 O are now 2.70 to 3.06 Å away), and lies 0.5 Å off the site, and one O atom has moved 1.1 Å off its site, and two O have formed a bond of 1.54 Å.", "These energies put the crystal 56 meV per atom above its competing phases of other formulas, so it is taken as level with them, which narrows the chemical potentials' range or fixes them.", "At a charge of 0 the defect can capture an electron from the conduction-band bottom, which frees 4.64 eV. The atoms then move, by 2.6 amu^½ Å in mass-weighted distance, and give 1.44 eV to phonons, so the emission peaks at 3.20 eV. Of that relaxation, 0.46 eV is the correction for the cell's size, mostly for the ions' polarisation beyond it. The motion and its forces are only those within the cell. By the forces that set off that motion, the phonons' mean energy is 71 meV, and so the Huang–Rhys factor is 20. That makes the band 0.76 eV wide at half its height in the cold, and 0.80 eV at 300 K. The two states' parabolas cross 1.8 eV up, which is the classical barrier to capture without light. Any error in HSE06's gap passes into these energies. Stiff modes rule the phonons' mean energy, so the Huang–Rhys factor is a lower bound. The electron is taken from its band's edge, though by this method it first traps itself in this crystal, by 0.59 eV, which would lower the zero-phonon line by as much. In our tests in GaN, this method's emission peaks were 0.15 to 0.9 eV too low.", "These further numbers aren't settled. A state at a charge of +2 isn't counted, since this method can't put a further, loosely held hole on the same footing as the trapped first one. If it is counted, then by r²SCAN's own states, at +3, +2, +1, 0 and −1, without the trapped one, (+2/+1) lies 0.40 eV above the valence-band top.", "By this method a hole also traps itself in the perfect crystal, by 1.09 eV, so no more than the rest of its depth binds it to the defect.", "O₂ is taken as no richer than at 1000 K and 1 bar, and all else is at 0 K. With the Fermi level less than 3.19 eV below the conduction-band bottom its energy is below zero, so it would form until it had pushed the Fermi level back. No growth is in equilibrium with so unstable a crystal. Its own atoms' chemical potentials are on average 0.06 eV higher than those that are used, and one element's may be many times that, which would shift the formation energies, but not the levels.", "Only the nearest neighbours are listed, so longer bonds may be left out. HSE06 often makes so wide a gap too narrow, by a few tenths of an eV or, in the widest, by over 2 eV, so levels may lie further from one edge or both than is given, and one just inside the true gap may be missed. The edges' error also passes into the formation energies of charged states, and of those with a shallow or localised carrier.", "The remaining notes are on the crystal's structure and ground state.", "Another structure of this formula, one from the Materials Project in space group C2, lies 36 meV per atom below the crystal."]}, "run_times": {"this_property": ["Our DFT code, r²SCAN single point (20 atoms, 45 k-points): 17 s on 4 vCPUs (Intel Xeon).", "Our DFT code, HSE06 single point with band energies (20 atoms, 30 k-points, bands at 1 k-point): 30 s on 16 vCPUs (AMD EPYC).", "Our DFT code, r²SCAN single point with band energies (20 atoms, 90 k-points, bands at 4 k-points): 17 s on 4 vCPUs (Intel Xeon).", "Our DFT code, r²SCAN DFPT Γ-point phonons, permittivity and Born charges with their ground state (20 atoms, 45 k-points, further k-points of its own for the field's response): 30 s on 16 vCPUs (AMD EPYC).", "pydefect, finite-size charge corrections, 23 runs: 1 to 4 s each on 4 vCPUs (AMD EPYC), summing to 50 s.", "Its runs, timed or not, include those on the perfect crystal, and any on an element, but not those behind its hull of competing phases."]}}